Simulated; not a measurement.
{"formula": "Rb3MnH5", "space_group": "I4/mcm", "property": "band gap and magnetic moments under pressure", "method": {"name": "r²SCAN, from cells of slightly less and more volume with the shape and atoms relaxed, at 0 K", "program": "dft", "known_error": "In our tests of r²SCAN on nine mostly stiff crystals without moments, the gap's dE/d ln V was on average 1.0 eV from the measured one and its dE/dP 7 meV per GPa, though a soft crystal's error per GPa can be many times that, and those tests say nothing of a magnet's slopes."}, "notes": ["The remaining notes are on the crystal's structure and ground state.", "r²SCAN can choose the wrong magnetic order, or give one to a crystal that really has none."], "caution": "The crystal's structure or ground state is in some doubt; see the notes after the results.", "values": {"gap_slope_with_pressure_meV_per_GPa": -132, "gap_slope_with_log_volume_eV": 1.91, "least_direct_gap_slope_with_log_volume_eV": 1.91, "log_moment_slope_with_log_volume": 0.06, "hydrostatic_bulk_modulus_GPa": 14.5}, "structure": {"cell": {"a": 7.91, "c": 12.045}, "sites": [["Rb", "4a", 0, 0, 0.25], ["Rb", "8h", 0.1814, 0.6814, 0], ["Mn", "4b", 0, 0.5, 0.25], ["H", "4c", 0, 0, 0], ["H", "16l", 0.125, 0.625, 0.3393]], "relaxed_in": "r²SCAN", "starting_structure": "a calculated one from the Materials Project"}, "ground_state": {"method": "r²SCAN", "program": "dft", "energy_above_hull_meV_per_atom": 0, "band_gap_eV": 2.82, "magnetic_order": "antiferromagnetic"}, "notes_on_the_results": {"notes": ["With 2% less and more volume (steps of 0.02 in ln V), and the shape and atoms relaxed, in the same magnetic order, the pressure changes by +0.30 and −0.28 GPa, which is a bulk modulus of 14.5 GPa. Each 1% of volume changes a by 0.39% and c by 0.22%.", "The r²SCAN gap changes by −39 meV when squeezed and by +38 meV when stretched, so dE/d ln V is 1.91 eV and dE/dP is −132.2 meV per GPa.", "The gap stays direct, so the least direct gap has nearly the same slope.", "The integral of the spin density's size, which is 0.57 μB per atom, changes by −0.12% when squeezed and by +0.12% when stretched, so d ln m/d ln V is 0.06.", "The remaining notes are on the crystal's structure and ground state.", "Without a U, the gap in r²SCAN of a compound with moments on an open d shell can be several times too narrow."]}, "run_times": {"this_property": ["r²SCAN relaxation in a fixed cell, 5 runs (18 atoms, 5×5×5 k-mesh, spin-polarised): from 15 s (1 step) to 30 s (3 steps) on 16 vCPUs (AMD EPYC), summing to 1.8 min.", "r²SCAN single point with band energies, 3 runs (18 atoms, 5×5×5 k-mesh, bands at 32 k-points, spin-polarised): 16 to 19 s each on 16 vCPUs (AMD EPYC), summing to 53 s.", "Together these used 43 vCPU-minutes."]}}